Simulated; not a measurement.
{"formula": "Ba4BiSbO", "space_group": "I4mm", "property": "dielectric response", "method": {"name": "r²SCAN perturbation theory for the field, and r²SCAN+rVV10 finite displacements for the vibrations, at 0 K", "program": "dft", "known_error": "In our tests against measurements, in r²SCAN, electronic permittivities of main-group and closed-shell compounds were typically 4% too high (65 crystals), and static ones from 20 to 40 were 16% off (20, mostly measured at room temperature)."}, "notes": ["In our tests on crystals that have gaps under 1.5 eV and no Pb or Bi, the electronic permittivity was up to 40% off.", "The indices and the reflectance, at normal incidence, hold well below the gap and above the vibrations, and the polarisability is by Clausius and Mossotti's relation. A single permittivity is a mean over directions, and the single index and the reflectance follow from the mean electronic permittivity. The principal indices are listed lowest first, and the birefringence is their spread.", "Tensors have x along a and y in the plane of a and b, and a Born tensor is that of the atom at its site's listed position, with a row for each direction of the field. An element's sites are numbered in the structure's order.", "The listed frequencies are harmonic, at Γ and transverse, with each degenerate set given once. Stability away from Γ wasn't calculated.", "The static permittivity is for a cell that keeps its shape, so it leaves out any part from a piezoelectric strain.", "The remaining notes are on the crystal's structure and ground state.", "The ground state's two gaps alone don't show whether spin–orbit coupling has inverted the bands.", "Without spin–orbit coupling, the gap in r²SCAN+rVV10 of a compound of Pb, Bi or Po can be far wider than the real one, as it is in PbTe and Bi₂Te₃.", "With spin–orbit coupling a gap in r²SCAN+rVV10 is usually too narrow, unless the bands are inverted, so it needn't be nearer the real one than the gap without."], "caution": "Some of these results are doubtful; see the notes after them.", "structure": {"cell": {"a": 5.237, "c": 18.7}, "sites": [["Ba", "2a", 0, 0, 0], ["Ba", "2a", 0, 0, 0.3462], ["Ba", "4b", 0, 0.5, 0.1625], ["Bi", "2a", 0, 0, 0.8028], ["Sb", "2a", 0, 0, 0.5291], ["O", "2a", 0, 0, 0.1426]], "relaxed_in": "r²SCAN+rVV10", "starting_structure": "a calculated one from the Open Quantum Materials Database"}, "values": {"static_permittivity": 21.6, "electronic_permittivity": 8.36, "ionic_permittivity": 13.2, "refractive_index": 2.89, "principal_refractive_indices": [2.829, 2.923, 2.923], "birefringence": 0.093, "reflectance_below_the_gap": 0.236, "electronic_polarisability_Å3_per_formula_unit": 43.5, "static_permittivity_tensor": [[23.8, 0, 0], [0, 23.8, 0], [0, 0, 17.2]], "electronic_permittivity_tensor": [[8.54, 0, 0], [0, 8.54, 0], [0, 0, 8.01]], "born_charges_e": [{"site": "Ba1", "mean": 2.64, "tensor": [[2.59, 0, 0], [0, 2.59, 0], [0, 0, 2.75]]}, {"site": "Ba2", "mean": 2.44, "tensor": [[2.51, 0, 0], [0, 2.51, 0], [0, 0, 2.3]]}, {"site": "Ba3", "mean": 2.57, "tensor": [[2.76, 0, 0], [0, 2.6, 0], [0, 0, 2.35]]}, {"site": "Bi", "mean": -3.41, "tensor": [[-3.53, 0, 0], [0, -3.53, 0], [0, 0, -3.17]]}, {"site": "Sb", "mean": -3.61, "tensor": [[-3.5, 0, 0], [0, -3.5, 0], [0, 0, -3.81]]}, {"site": "O", "mean": -3.21, "tensor": [[-3.42, 0, 0], [0, -3.42, 0], [0, 0, -2.77]]}], "infrared_active_frequencies_cm-1": [48, 56, 70, 74, 81, 82, 108, 111, 114, 209, 229], "permittivity_that_each_adds": [0.24, 1.25, 3.32, 0.85, 0.6, 2.5, 0.72, 0.18, 0.84, 2.15, 0.59], "other_optical_frequencies_cm-1": [61], "highest_polar_longitudinal_frequency_cm-1": 257}, "ground_state": {"method": "r²SCAN+rVV10", "program": "dft", "energy_above_hull_meV_per_atom": 0, "magnetic_order": "none"}, "notes_on_the_results": {"notes": ["The least direct gap is only 0.89 eV in r²SCAN+rVV10, whose gaps are usually too narrow, and spin–orbit coupling is left out, so the electronic permittivity and the figures that follow from it may be far off.", "Of the 13.2 that the ions add to the mean permittivity, 3.32 comes from the vibration at 70 cm⁻¹ (kinetic energy 70% Ba and 25% Bi), 2.50 from that at 82 cm⁻¹ (68% Sb and 31% Ba) and 2.15 from that at 209 cm⁻¹ (94% O). The lowest vibration that adds 0.1 or more is at 48 cm⁻¹ (47% Ba, 40% Bi and 12% Sb), and adds 0.24. The polar vibrations' mean frequency, weighted by what each adds and taken over inverse squares, is 81 cm⁻¹.", "The lowest optical vibration's kinetic energy is 47% Ba, 40% Bi and 12% Sb, and the highest one's 91% O.", "Spin–orbit coupling may invert the bands, and these values, which leave it out, could then be far off.", "The remaining notes are on the crystal's structure and ground state.", "The crystal's relaxation moved far from the starting structure."]}, "run_times": {"this_property": ["r²SCAN+rVV10 finite-difference Γ-point phonons with their ground state (7 atoms, 100 k-points): 34 s on 16 vCPUs (AMD EPYC).", "r²SCAN DFPT permittivity and Born charges with their ground state (7 atoms, 100 k-points, 600-point k-mesh for the density and further k-points of its own for the field's response): 29 s on 16 vCPUs (AMD EPYC).", "Together these used 17 vCPU-minutes."]}}